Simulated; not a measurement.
{"formula": "Tl2PaCl7", "space_group": "C2/c", "property": "orbital make-up of the electronic states", "method": {"name": "r²SCAN+rVV10, with Löwdin's projections of the states", "program": "our DFT code", "known_error": "In our tests on 61 crystals, our DFT code and VASP agreed within 0.05 eV on a centre and 1 point on a share nine times in ten, but another choice of orbitals often changes a share by 10 to 60% of itself, and typically moves a centre by 0.1 eV, or by 0.3 for an early metal's d and 0.7 for a metal's p."}, "notes": ["Our DFT code projects the states on free atoms' orbitals, made orthogonal by Löwdin's method, and our own script averages over energy, so counts and shares are approximate.", "A shell's centre is the mean energy of the middle 80% of its filled states, over all its element's atoms, and its marks are the means around their 10% and 90% points. Its count includes its share of the bonds, so a formally empty shell has one too.", "Energies are from the valence-band top, and states are counted down to −12 eV, or −17 for Tl 6s, Tl 6p, Pa 6d and Cl 3p. A shell may have gaps between its marks, so its centre is a mean and needn't be a level. Weight in a distant band can pull a mark far out, and the centre too.", "In reality the 5f states of Pa are much changed by spin–orbit coupling and by correlation, which are left out, so their figures are only a rough guide.", "The shares of the highest filled and the lowest empty state are means over any states that are degenerate with them. Those within 0.3 eV can differ, since a flatter band nearby can outweigh that state.", "The rest of the states lies in shells that aren't named, such as most elements' outer s, or in no orbital, as between the atoms. Most metals' empty p shells aren't projected on, so their neighbours' counts and shares take in part of that weight.", "The d shell of Pa is wide enough to take in part of the neighbours' states, so its weight in the filled states can be too high.", "These states are calculated without spin–orbit coupling, which would split Tl 6p.", "The remaining notes are on the crystal's structure and ground state.", "Few compounds of Pa have been made, so a missing competing phase is likelier than usual.", "Where empty 5f levels set the gap, that in r²SCAN+rVV10 can be far narrower than a hybrid functional's, and we haven't tested it against measurement.", "With spin–orbit coupling a gap in r²SCAN+rVV10 is usually too narrow, so it needn't be nearer the real one than the gap without."], "caution": "The crystal's structure or ground state is in some doubt; see the notes after the results.", "values": {"filled_shells": {"Tl 6s": {"electrons_per_atom": 1.9, "centre_eV": -2.72, "lower_mark_eV": -4.3, "upper_mark_eV": -0.3}, "Tl 6p": {"electrons_per_atom": 0.7, "centre_eV": null, "lower_mark_eV": null, "upper_mark_eV": -1.0}, "Pa 6d": {"electrons_per_atom": 2.5, "centre_eV": null, "lower_mark_eV": null, "upper_mark_eV": -1.8}, "Pa 5f": {"electrons_per_atom": 1.5, "centre_eV": -1.49, "lower_mark_eV": -2.6, "upper_mark_eV": -0.5}, "Cl 3p": {"electrons_per_atom": 5.3, "centre_eV": -1.69, "lower_mark_eV": -3.3, "upper_mark_eV": -0.4}}, "shares_within_0.3_eV_of_the_valence_band_top_percent": {"Cl 3p": 83, "Tl 6s": 13, "Pa 5f": 3, "Tl 6p": 1, "the rest": 1}, "shares_within_0.3_eV_of_the_conduction_band_bottom_percent": {"Pa 5f": 89, "Cl 3p": 8, "Tl 6p": 1, "Pa 6d": 1, "the rest": 1}, "shares_of_the_highest_filled_state_percent": {"Cl 3p": 82, "Tl 6s": 14, "Pa 5f": 3, "the rest": 1}, "shares_of_the_lowest_empty_state_percent": {"Pa 5f": 92, "Cl 3p": 5, "Tl 6p": 1, "the rest": 2}}, "structure": {"cell": {"a": 17.197, "b": 8.345, "c": 10.926, "beta": 135.9}, "sites": [["Tl", "8f", 0.1631, -0.0256, 0.2041], ["Pa", "4e", 0, 0.5718, 0.25], ["Cl", "4e", 0, 0.9014, 0.25], ["Cl", "8f", 0.0884, 0.3368, 0.0589], ["Cl", "8f", 0.1253, 0.3212, 0.4501], ["Cl", "8f", 0.1846, 0.375, 0.8429]], "relaxed_in": "r²SCAN+rVV10", "starting_structure": "a calculated one from the Alexandria database"}, "ground_state": {"method": "r²SCAN+rVV10", "program": "our DFT code", "energy_above_hull_meV_per_atom": 0, "magnetic_order": "none"}, "notes_on_the_results": {"notes": ["Part of Tl 6p lies far down, among the s bands, which pull its lower mark down to −13.9 eV, and can pull its centre too, which comes out at −4.59 eV, so neither is given as a value.", "Part of Pa 6d lies far down, among the s bands, which pull its lower mark down to −14.0 eV, and can pull its centre too, which comes out at −5.12 eV, so neither is given as a value.", "The remaining notes are on the crystal's structure and ground state.", "The crystal's relaxation moved far from the starting structure."]}, "run_times": {"this_property": ["Our DFT code, r²SCAN+rVV10 single point with density of states (20 atoms, 4×4×4 k-mesh, 8×8×8 k-mesh for the density of states): 38 s on 16 vCPUs (AMD EPYC)."]}}